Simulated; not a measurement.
{"material": "amorphous In₅₃Zn₄₇ oxide", "family": "amorphous oxide semiconductors", "design": {"base": "Zn", "second": "In", "second_percent": 53, "third": null, "third_percent": 0, "fourth": null, "fourth_percent": 0}, "nominal_atomic_percent": {"In": 23.4, "O": 55.85, "Zn": 20.75}, "method": "One cell of this glass, which learned potentials quenched from the melt and DFT then relaxed. One cell's values scatter about the glass's. Springs kept the hot anions from pairing. So fast a quench leaves more disorder than a real glass has, and the composition may really crystallise or unmix. VASP then calculated the cells in r²SCAN+rVV10 at one k-point, without spin. A cell counts as relaxed if no force is over 0.15 eV/Å. A learned potential proposes how the ions follow a strain or a field, and directions in which it slides are pinned. That can leave one cell's modulus a fifth too high. The moduli are Voigt's averages, an upper bound. Neighbours are counted within 1.32 times the cation's usual distance to its three nearest anions, and their means are over the cations. The mean bond length averages each kind of bond's median. The formation energy is from the elements' crystals and molecules, whose runs had their own cutoff and k-meshes, with no correction. The electrons' responses are plain r²SCAN's. ε∞ is from our DFT code, by perturbation theory on a 3×3×3 mesh, with the cells as VASP had relaxed them. The ions' part of κ is VASP's, with Born charges from a finite field at one k-point. The spectrum is VASP's, of independent electrons on a 3×3×3 mesh, with the empty bands raised by HSE06's shift. Tauc's line is fitted where α is 30,000 to 200,000 per cm, and no gap is given where it ends well below the cells' lowest transitions. The index is at 633 nm, from our DFT code's ε∞, with that spectrum's dispersion.", "check_against_measurements": {"summary": "Against measurements on dense films and bulk glasses of oxides and oxynitrides, this method's mean error, and its root-mean-square error in a change, were: density 1% low and 5% (45 cases); Young's modulus 18% low and 21% (29 cases); index 1% high and 3% (34 cases); dielectric constant κ 3% low and 37% (76 cases); Tauc gap 13% low and 23% (31 cases, and 1 with no value). Over amorphous materials of all sorts, they were 1% high and 2% for 50 bond lengths, and 1% high and 13% for 53 coordination numbers. No formation energy or thermal conductivity was compared. Those cases had ε∞ from VASP's finite field at one k-point, so the index and κ with our DFT code's ε∞ haven't been compared with measurements.", "properties": {"density": {"bar": "met", "least_change_taken_as_resolved": "12%"}, "Young's modulus": {"bar": "missed, with an error in a change of 21% (23% among films), against a bar of 11% and 64% for predicting no change", "least_change_taken_as_resolved": "26%"}, "refractive index": {"bar": "missed, with an error in a change of 4.1% among films, against a bar of 3.5% and 19% for predicting no change", "least_change_taken_as_resolved": "7%"}, "dielectric constant κ": {"bar": "missed, with an error in a change of 37% (45% among films), against a bar of 15% and 90% for predicting no change", "least_change_taken_as_resolved": "57%"}, "mean bond length": {"bar": "missed, with an error in a change of 2.7% among films, against a bar of 2% and 22% for predicting no change", "least_change_taken_as_resolved": "4%"}, "mean coordination number": {"bar": "missed, with an error in a change of 13% (15% among films), against a bar of 10% and 69% for predicting no change", "least_change_taken_as_resolved": "17%"}}}, "atoms_in_the_cell": {"In": 24, "O": 58, "Zn": 22}, "density_g_per_cm3": 6.371, "youngs_modulus_gpa": 104.655, "mean_coordination": 4.848, "mean_bond_length_angstrom": 2.081, "formation_energy_ev_per_atom": -1.671, "static_dielectric_constant": 16.129, "refractive_index": 2.254, "bulk_modulus_gpa": 110.371, "shear_modulus_gpa": 38.993, "electronic_dielectric_constant": 4.619, "hse06_gap_between_levels_at_gamma_ev": 1.851, "failures": [], "structure_from_the_learned_potential": {"cubic_cell_side_angstrom": 11.023, "positions_angstrom": {"In": [[9.409, 8.126, 2.718], [3.74, 7.364, 5.666], [6.069, 8.46, 2.853], [6.187, 10.08, 6.407], [1.12, 8.66, 7.955], [7.834, 7.709, 0.058], [0.791, 1.159, 1.441], [5.502, 1.85, 4.201], [1.689, 4.553, 3.025], [8.969, 8.07, 8.094], [0.104, 0.75, 7.493], [9.593, 2.758, 3.952], [3.186, 5.58, 8.431], [0.594, 6.804, 5.397], [5.691, 4.347, 6.672], [5.315, 5.325, 0.664], [3.933, 8.098, 10.996], [4.334, 0.239, 1.023], [8.866, 0.075, 1.801], [6.782, 10.659, 9.954], [2.05, 9.016, 2.724], [7.211, 2.74, 1.293], [8.057, 1.693, 7.269], [10.886, 9.978, 4.949]], "O": [[3.301, 3.093, 10.58], [7.013, 0.037, 7.996], [10.618, 10.455, 0.699], [3.563, 1.233, 5.183], [5.275, 6.946, 4.289], [6.327, 9.95, 4.298], [9.581, 4.753, 3.333], [9.439, 4.371, 8.681], [2.181, 2.533, 2.353], [8.451, 9.297, 9.759], [7.644, 1.77, 3.26], [9.289, 10.079, 3.59], [5.104, 0.825, 10.253], [1.819, 8.109, 0.869], [1.225, 2.472, 7.38], [6.132, 3.728, 10.678], [9.502, 1.339, 8.806], [2.369, 0.201, 0.39], [0.739, 5.092, 1.228], [1.321, 10.324, 6.429], [8.769, 3.821, 0.259], [10.713, 7.456, 9.185], [2.118, 7.016, 7.038], [10.687, 5.391, 6.543], [7.394, 5.255, 5.697], [2.643, 8.869, 9.456], [3.73, 4.92, 2.048], [7.163, 8.219, 7.004], [4.312, 9.323, 6.816], [10.44, 8.308, 6.494], [2.232, 5.92, 4.468], [6.886, 3.326, 8.041], [7.785, 0.924, 0.277], [2.952, 8.87, 4.508], [1.237, 10.92, 3.346], [6.673, 1.12, 5.721], [0.235, 8.124, 3.731], [7.544, 6.577, 9.326], [6.525, 4.543, 2.372], [7.818, 7.269, 3.678], [5.929, 7.273, 1.033], [10.036, 1.803, 2.199], [4.374, 6.289, 10.025], [7.762, 9.204, 1.574], [3.203, 0.779, 8.302], [4.014, 3.679, 7.857], [1.471, 5.473, 9.592], [4.867, 6.292, 7.202], [9.617, 6.949, 0.98], [0.342, 10.316, 9.008], [4.919, 3.728, 4.86], [9.3, 2.939, 6.012], [0.62, 2.295, 10.588], [5.417, 9.003, 9.66], [5.116, 1.809, 2.125], [9.581, 0.263, 6.029], [4.241, 9.333, 1.776], [0.726, 3.105, 4.422]], "Zn": [[5.874, 7.383, 8.548], [7.984, 0.135, 4.564], [1.987, 1.618, 4.102], [3.771, 3.049, 1.41], [6.971, 7.146, 5.449], [0.505, 6.819, 0.064], [4.941, 2.687, 9.445], [3.122, 10.418, 5.658], [7.674, 4.519, 9.588], [9.797, 4.921, 1.425], [0.278, 3.596, 6.235], [10.901, 5.6, 8.523], [4.918, 5.142, 3.584], [9.897, 2.873, 9.951], [3.964, 10.11, 8.659], [1.267, 9.718, 10.711], [1.575, 3.999, 10.841], [8.812, 4.655, 6.827], [7.781, 5.289, 3.652], [9.742, 10.789, 9.986], [2.272, 1.512, 9.774], [3.121, 2.147, 6.946]]}}, "structure_relaxed_by_dft": {"cubic_cell_side_angstrom": 11.011, "positions_angstrom": {"In": [[9.4, 8.121, 2.707], [3.725, 7.35, 5.658], [6.053, 8.451, 2.85], [6.173, 10.073, 6.406], [1.114, 8.647, 7.942], [7.813, 7.709, 0.055], [0.791, 1.147, 1.437], [5.509, 1.856, 4.187], [1.687, 4.539, 3.028], [8.958, 8.057, 8.09], [0.115, 0.756, 7.495], [9.59, 2.755, 3.951], [3.179, 5.568, 8.42], [0.583, 6.79, 5.386], [5.685, 4.343, 6.668], [5.293, 5.321, 0.663], [3.92, 8.088, 10.981], [4.319, 0.23, 1.024], [8.845, 0.085, 1.811], [6.775, 10.652, 9.949], [2.048, 8.995, 2.72], [7.189, 2.737, 1.28], [8.052, 1.697, 7.26], [10.876, 9.964, 4.945]], "O": [[3.307, 3.093, 10.565], [7.012, 0.037, 7.992], [10.601, 10.43, 0.716], [3.58, 1.228, 5.162], [5.263, 6.949, 4.28], [6.322, 9.932, 4.304], [9.581, 4.753, 3.34], [9.424, 4.361, 8.672], [2.178, 2.526, 2.342], [8.437, 9.287, 9.748], [7.638, 1.76, 3.244], [9.283, 10.064, 3.589], [5.111, 0.834, 10.259], [1.822, 8.085, 0.869], [1.245, 2.466, 7.374], [6.119, 3.732, 10.664], [9.494, 1.343, 8.793], [2.364, 0.192, 0.381], [0.738, 5.096, 1.234], [1.324, 10.315, 6.423], [8.755, 3.814, 0.27], [10.703, 7.449, 9.179], [2.106, 7.001, 7.03], [10.671, 5.387, 6.539], [7.377, 5.255, 5.693], [2.638, 8.848, 9.435], [3.711, 4.917, 2.046], [7.16, 8.22, 6.996], [4.306, 9.295, 6.813], [10.42, 8.302, 6.486], [2.235, 5.912, 4.466], [6.863, 3.312, 8.042], [7.805, 0.937, 0.254], [2.945, 8.858, 4.506], [1.236, 10.902, 3.34], [6.66, 1.133, 5.721], [0.238, 8.11, 3.723], [7.538, 6.575, 9.304], [6.51, 4.528, 2.368], [7.811, 7.26, 3.665], [5.92, 7.261, 1.035], [10.036, 1.797, 2.208], [4.362, 6.281, 10.011], [7.728, 9.214, 1.568], [3.218, 0.782, 8.29], [4.01, 3.674, 7.838], [1.471, 5.454, 9.577], [4.856, 6.282, 7.189], [9.594, 6.944, 0.969], [0.332, 10.301, 8.999], [4.91, 3.724, 4.856], [9.29, 2.943, 6.004], [0.622, 2.286, 10.578], [5.407, 9.002, 9.661], [5.121, 1.799, 2.117], [9.578, 0.273, 6.022], [4.231, 9.314, 1.782], [0.735, 3.097, 4.425]], "Zn": [[5.862, 7.387, 8.522], [7.978, 0.133, 4.571], [1.994, 1.609, 4.095], [3.776, 3.036, 1.409], [6.963, 7.153, 5.435], [0.504, 6.81, 0.045], [4.952, 2.68, 9.417], [3.125, 10.408, 5.651], [7.662, 4.522, 9.581], [9.785, 4.929, 1.422], [0.28, 3.592, 6.239], [10.885, 5.588, 8.519], [4.91, 5.146, 3.582], [9.876, 2.864, 9.96], [3.957, 10.093, 8.644], [1.253, 9.695, 10.696], [1.581, 3.995, 10.844], [8.8, 4.663, 6.818], [7.769, 5.281, 3.646], [9.72, 10.783, 9.986], [2.275, 1.522, 9.753], [3.137, 2.144, 6.918]]}}, "run_times": ["melt and quench on the learned potential PET-MAD-S 1.6, 2 runs (102 atoms): 9,605 to 13,929 s each on 4 vCPUs (AMD EPYC).", "r²SCAN response to a field in our DFT code, 4 runs (102 to 104 atoms): 31 to 33 s each on one H100."]}